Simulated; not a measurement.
{"formula": "La3Ni2Rh2Ge4", "space_group": "Immm", "property": "optical response and colour of a metal", "method": {"name": "r²SCAN", "program": "dft", "known_error": "In our tests on 21 metals, its reflectance near 633 nm missed the measured one by 4 percentage points in the median, but by 19 to 28 in copper, TiN and AuAl₂, and in an earlier test by 38 in VN."}, "notes": ["The spectrum is that of independent particles, without local fields or spin–orbit coupling. The free electrons' damping isn't calculated, but taken as 0.1 eV. The transitions between bands are smeared by 0.1 eV, and their lifetimes, which would smooth peaks and dips, are left out.", "A reflectance is a flat surface's at normal incidence, and the colour is that of its mirror reflection in daylight. They and ε are means over polarisations. The film is free-standing and has that mean ε, and the sunlight is AM1.5G. The sphere is far smaller than the wavelength, and a value for a range is a mean over photon energy.", "r²SCAN misplaces the f levels of La, so the transitions from or to them are unreliable.", "The lowest plasmon is taken as the first energy at which ε₁ rises through zero with an ε₂ under 2, or under 5 if that zero is sharp. The strongest peak of energy loss can lie far higher. Over 8 eV ε₁ often grazes zero, so the plasmon can be many eV wide, and another zero could have counted. Its energy hasn't been tested against measurement."], "structure": {"cell": {"a": 4.232, "b": 4.215, "c": 24.514}, "sites": [["La", "2a", 0, 0, 0], ["La", "4j", 0.5, 0, 0.3539], ["Rh", "4i", 0, 0, 0.2491], ["Ni", "4j", 0.5, 0, 0.0982], ["Ge", "4i", 0, 0, 0.4473], ["Ge", "4j", 0.5, 0, 0.1958]], "relaxed_in": "r²SCAN", "starting_structure": "a guess, made by putting other elements into a known structure and scaling its cell"}, "values": {"unscreened_plasma_energy_of_free_electrons_eV": 2.7, "least_unscreened_plasma_energy_over_polarisations_eV": 2.37, "polarisation_of_plasmon_and_onset": "along a", "lowest_plasmon_eV": 14.33, "interband_onset_eV": null, "reflectance_percent": {"450 nm": 45, "550 nm": 47, "633 nm": 46, "650 nm": 46}, "permittivity_at_633_nm": {"ε1": 3.9, "ε2": 15}, "interband_ε2": {"0.5 eV": 46, "0.75 eV": 48, "1 eV": 30, "1.25 eV": 21, "1.5 eV": 19, "2 eV": 15, "3 eV": 11, "5 eV": 8.9}, "colour_CIELAB": {"L*": 74, "a*": -1, "b*": 2, "C*": 2}, "sunlight_absorbed_by_an_opaque_piece_percent": 49, "daylight_through_a_10_nm_film_percent": 29, "width_of_hyperbolic_range_eV": 0.0, "absorption_of_a_small_sphere_in_water_um2_per_um3": {"400 to 700 nm": 17, "700 to 1350 nm": 6.4}, "mean_interband_ε2_from_800_to_2500_nm": 32}, "ground_state": {"method": "r²SCAN", "program": "dft", "energy_above_hull_meV_per_atom": 0, "magnetic_order": "none"}, "notes_on_the_results": {"notes": ["The free electrons' plasma energy is 2.70 eV (3.0 along a, 2.4 along b and 2.7 along c). The plasmon is given for light polarised along a, where the crystal conducts best. That polarisation's ε₁ first rises through zero at 0.52 eV, but with an ε₂ of 29 that is too damped to count as a plasmon. The lowest zero that is sharp, or has little loss, is the plasmon at 14.33 eV.", "For light polarised along a, the ε₂ of the transitions between bands is already over 1 at 0.3 eV, the lowest energy that is looked at, so no onset is given. A clear window, in which it stays under 1 just above the plasmon, is looked for only where the plasmon lies under 5 eV.", "At 633 nm, by axis, ε is 6.8 + 16i along a, 5.6 + 14i along b and −0.63 + 15i along c. Depending on the polarisation, it reflects 45% along a, 43% along b and 50% along c, a contrast of 7 points.", "The absorption of a small sphere of it in water has no strong, clear peak between 0.5 and 5 eV, but rises to 51 μm² per μm³ by 5 eV. The sphere's plasmon needs ε₁ near −3.5 and a small ε₂.", "From 0.77 eV to 2.13 eV, ε₁ is negative for one polarisation and positive for another, and that is the widest of several such stretches. But to count as hyperbolic it has to be larger in size than ε₂ in both, and no such range is 0.05 eV wide. Within that stretch it comes nearest at 1.28 eV, where ε is 7.5 + 18i along a, 1.1 + 22i along b and −9.8 + 23i along c."]}, "run_times": {"this_property": ["r²SCAN single point with independent-particle optics (11 atoms, 280 k-points, 201 bands, k·p interpolation between the k-points): 4.8 min on 4 vCPUs (Intel Xeon)."]}}